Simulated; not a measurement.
{"formula": "CeSF", "space_group": "P4/nmm", "property": "refractive index and optical absorption", "method": {"name": "r²SCAN by independent particles, moved to HSE06's gap, without excitons, local fields, phonons or spin–orbit coupling", "program": "dft"}, "notes": ["Optical spectrum by independent particles, in the DFT code with r²SCAN, without excitons, local fields, phonons or spin–orbit coupling. Every transition is moved up by 1.88 eV, which makes the least direct gap 2.02 eV, as in HSE06. That is also its band gap.", "The remaining notes are on the crystal's structure and ground state.", "r²SCAN leaves the 4f electron of trivalent Ce at the Fermi level, which can make an insulator a metal. A partly filled 4f shell has several states in r²SCAN, and a calculation can end in one that is up to 0.1 eV per atom above the lowest.", "Beside the open 4f shell of trivalent Ce, Eu or Yb, the gap in r²SCAN usually opens at the 4f levels, and was 4 to 8 times too narrow in our tests on five oxides.", "r²SCAN can choose the wrong magnetic order, or give one to a crystal that really has none."], "caution": "Some of these results are doubtful; see the notes after them.", "structure": {"origin_choice": 2, "cell": {"a": 3.993, "c": 6.96}, "sites": [["Ce", "2c", 0.25, 0.25, 0.2303], ["S", "2c", 0.25, 0.25, 0.6501], ["F", "2a", 0.75, 0.25, 0]], "relaxed_in": "r²SCAN", "starting_structure": "a measured one from the Crystallography Open Database"}, "values": {"refractive_index_at_589_nm": null, "onset_of_direct_absorption_at_1_per_μm_eV": null}, "measured": ["The measured optical gap is 2.08 eV, at an unstated temperature, by optical spectroscopy, taken here to be of the form with space group P4/nmm (quoted by Galler et al., arXiv:2101.01463, 2021).", "A measured optical gap includes the effect of vibrations, which usually narrow it, by as much as 1 eV in the widest gaps. The exciton's binding lowers it too, and only some calculations include that. It can lie above a calculated one where the gap is indirect or forbidden, or where it is read from a Tauc plot, which depends on the kind of transition that is assumed."], "ground_state": {"method": "r²SCAN", "program": "dft", "energy_above_hull_meV_per_atom": 0, "magnetic_order": "ferromagnetic", "kind_of_order_is_decided_in_this_method": false}, "notes_on_the_results": {"notes": ["The unshifted direct gap is under 0.15 eV. The dipoles grow as one over that gap, and a shift doesn't shrink them, so the absorption near the edge can be far too high. So none of the figures in these notes is given as a value.", "The transition across r²SCAN's least direct gap, at Γ, is weak: its Kane energy 2|p|²/m is 0.22 eV, as a mean over polarisations (0.32 across c and 0.00 along c). The first one at that point whose mean Kane energy is 1 eV or more lies 2.88 eV higher.", "Averaged over polarisations, absorption reaches 1 per μm (10⁴ cm⁻¹) at 2.02 eV, which is at the band gap of 2.02 eV, and 10 per μm at 4.58 eV. At 589 nm (2.10 eV) it is 7.0 per μm.", "Some polarisation reaches 1 per μm at 2.02 eV, and at 2.80 eV all of them do, a spread of 0.77 eV. By axis, it is first reached at 2.02 eV across c and 2.80 eV along c.", "Up to 9 eV, the mean ε₂ has peaks of 1.2 at 2.2 eV, 0.87 at 2.9 eV, 4.4 at 5.6 eV and 9.8 at 8.6 eV.", "With the ions held, the mean permittivity is 5.02 in the static limit, for a long-wave index of 2.24 and a birefringence of 0.258. At 589 nm the mean refractive index is 2.43 (2.55 across c and 2.18 along c), with a birefringence of 0.593. That photon's energy lies above the direct gap, so the index there is the real part of a complex one, and can change fast with the wavelength. The mean index doesn't rise from 656 nm to 486, where it is 2.42 and 2.25, so it has no Abbe number.", "Sunlight (AM1.5G) offers 14.1 mA/cm² above the band gap of 2.02 eV, of which a film 500 nm thick on a mirror, with no reflection at its front, absorbs 13.8. With only the radiative loss of a perfect absorber with that gap, the film's efficiency would be 21.9%.", "The shift exceeds the gap that it corrects, so the strength of the absorption near the edge is uncertain. In a magnet one shift for all transitions is crude, and those within an ion's own shell, which colour many such crystals, are missing. Its magnetic order, with its orbitals, has less symmetry than the given structure, and so adds to any difference between polarisations. Domains, or warmth, would average that part out. r²SCAN misplaces the f levels of Ce, so the transitions from or to them are unreliable.", "The order of its spins splits polarisations that the given structure makes alike, so the spread of the onsets is unsure, and the birefringence may owe something to that order.", "The remaining notes are on the crystal's structure and ground state.", "The magnetic order is undecided, since the lowest states are too close to rank with confidence.", "The gap depends on the order: in r²SCAN and on the same k-points, another state, with opposed spins and no net moment, has a gap that is 0.11 eV wider.", "A distortion to a lower symmetry strains the crystal by up to 0.3%, which is averaged out in the structure that is given."], "on_the_method": {"known_error": "Our tests don't cover a spectrum that fails its checks."}}, "run_times": {"this_property": ["HSE06 single point (6 atoms, 64 k-points, spin-polarised): 57 s on 16 vCPUs (AMD EPYC).", "r²SCAN single point with independent-particle optics, 2 runs (6 atoms, 392 k-points, spin-polarised): 2.5 min (1 k-point for the optics, 32 empty bands) and 11 min (47 empty bands) on 4 vCPUs (AMD EPYC).", "Together these used 71 vCPU-minutes."]}}